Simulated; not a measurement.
{"formula": "Nd6IrO12", "space_group": "R-3", "property": "altermagnetism and spin splitting", "method": {"name": "r²SCAN", "program": "our DFT code", "known_error": "Its classing of a given order agreed with a second analysis for all 137 antiferromagnets in our tests, so it is as sure as the calculated order and structure."}, "notes": ["These values belong to the calculated collinear order, which may well not be the real one, and another order would have others.", "The class leaves out the moments of the 4f electrons that are held in the core, and so holds only while those have no order of their own.", "The values leave out spin–orbit coupling.", "The remaining notes are on the crystal's structure and ground state.", "Nd is calculated as trivalent, with its 4f electrons held in the core, so their moment and levels are left out. Its PAW file is pslibrary's, regenerated with an added f projector that was set by agreement with VASP.", "With spin–orbit coupling a gap in r²SCAN is usually too narrow, so it needn't be nearer the real one than the gap without.", "The ground state's values with spin–orbit coupling are our DFT code's without it, plus the changes that VASP finds in r²SCAN, since our DFT code can't add it with our PAW files that hold 4f electrons in the core.", "The magnetic orders were compared without spin–orbit coupling, which is strong on Ir, and can change which is lowest.", "r²SCAN can choose the wrong magnetic order, or give one to a crystal that really has none."], "caution": "The crystal's structure or ground state is in some doubt; see the notes after the results.", "structure": {"cell": {"a": 10.141, "c": 9.726}, "sites": [["Nd", "18f", 0.0468, 0.257, 0.6455], ["Ir", "3a", 0, 0, 0], ["O", "18f", 0.0373, 0.2264, 0.4038], ["O", "18f", 0.0425, 0.1804, 0.8926]], "relaxed_in": "r²SCAN", "starting_structure": "a calculated one from the Alexandria database"}, "values": {"is_altermagnet_without_4f_moments": false, "largest_spin_moment_within_a_sphere_without_4f_moments_μB": 1.23}, "ground_state": {"method": "r²SCAN", "program": "our DFT code", "energy_above_hull_meV_per_atom": 0, "magnetic_order_without_4f_moments": "antiferromagnetic"}, "notes_on_the_results": {"notes": ["In the calculated order, spins are opposed in 1/3 of the Ir–Ir pairs at 6.69 Å and in 2/3 at 8.74 Å. The real crystal's pattern can be another.", "It isn't an altermagnet, since a translation takes one spin's atoms to the other's, which makes the two spins' bands the same at every k-point. None of the orders that were searched is one.", "The remaining notes are on the crystal's structure and ground state.", "The ground state's band edges weren't searched for again with spin–orbit coupling, so its gap with that may be too wide.", "Without a U, the gap in r²SCAN of a compound with moments on an open d shell can be several times too narrow."]}}